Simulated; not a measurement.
{"formula": "CsGa2PaBr8", "space_group": "P-1", "property": "Bader charges", "method": {"name": "r²SCAN+rVV10, with Bader's analysis of the density", "program": "our DFT code", "known_error": "In our tests on over 100 crystals, our DFT code's and VASP's mean charges of an element differed by 0.01 e in the median, and by about 0.3 e at most, in perchlorates, where our DFT code's match a calculation with all the electrons."}, "notes": ["Sites are numbered by element in the order of the structure's list, and are given only where an element's atoms differ by 0.05 e or more.", "A Bader charge is not an oxidation state: in a salt it's usually smaller, and in an alloy it also counts how the atoms share the space.", "Our own script averages the atoms' charges, and gives any maximum of the density on a bond between two like atoms of a non-metal or metalloid to those atoms.", "The values leave out spin–orbit coupling.", "The remaining notes are on the crystal's structure and ground state.", "Few compounds of Pa have been made, so a missing competing phase is likelier than usual.", "Where empty 5f levels set the gap, that in r²SCAN+rVV10 can be far narrower than a hybrid functional's, and we haven't tested it against measurement.", "With spin–orbit coupling a gap in r²SCAN+rVV10 is usually too narrow, so it needn't be nearer the real one than the gap without."], "caution": "The crystal's structure or ground state is in some doubt; see the notes after the results.", "structure": {"cell": {"a": 7.121, "b": 6.92, "c": 9.432, "alpha": 67.13, "beta": 85.09, "gamma": 87.74}, "sites": [["Cs", "1a", 0, 0, 0], ["Ga", "2i", 0.5138, 0.424, 0.2267], ["Pa", "1b", 0, 0, 0.5], ["Br", "2i", 0.0403, 0.3477, 0.227], ["Br", "2i", 0.225, 0.7754, 0.3755], ["Br", "2i", 0.2909, 0.1268, 0.6048], ["Br", "2i", 0.4706, 0.7719, -0.0302]], "relaxed_in": "r²SCAN+rVV10", "starting_structure": "a calculated one from the Alexandria database"}, "values": {"mean_charges_e": {"Cs": 0.87, "Ga": 0.65, "Pa": 2.42, "Br": -0.57}, "charges_of_unlike_sites_e": {"Br1": -0.59, "Br2": -0.54, "Br3": -0.53, "Br4": -0.64}, "mean_basin_volumes_Å3": {"Cs": 40.0, "Ga": 28.3, "Pa": 18.9, "Br": 38.8}}, "ground_state": {"method": "r²SCAN+rVV10", "program": "our DFT code", "energy_above_hull_meV_per_atom": 102, "magnetic_order": "none"}, "notes_on_the_results": {"notes": ["The remaining notes are on the crystal's structure and ground state.", "The crystal's relaxation moved far from the starting structure."]}, "run_times": {"this_property": ["Our DFT code, r²SCAN+rVV10 single point with Bader charges (12 atoms, 96 k-points): 34 s on 16 vCPUs (Intel Xeon)."]}}